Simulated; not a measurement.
{"formula": "Bi2O2(SO4)", "space_group": "C2/c", "property": "point defect", "of": {"defect": "N on O's site", "site": ["O", "8f", 0.09, 0.3561, 0.7826]}, "method": {"name": "r²SCAN supercell at one k-point, searched from several starting structures in PBEsol, corrected for its size, and set against HSE06's band edges", "program": "VASP 6.6.1, with our DFT code for the band edges and the permittivity, and pydefect 0.10.1 for the correction", "known_error": "Twenty-four acceptors' levels were 0.26 eV from measured ones on average, and mostly too deep; formation energies were 0.5 eV off for Schottky and Frenkel pairs, nearly all in halides, and a like calculation of neutral oxygen vacancies was 0.8 eV off."}, "notes": ["N₂ and O₂ are taken as no richer than at 1000 K and 1 bar, and all else is at 0 K.", "Only the nearest neighbours are listed, so longer bonds may be left out. In such a compound of Bi, HSE06's gap may be too wide as well as too narrow, and the levels' depths err with it. The edges' error also passes into the formation energies of charged states, and of those with a shallow or localised carrier.", "The remaining notes are on the crystal's structure and ground state.", "With spin–orbit coupling a gap in r²SCAN is usually too narrow, so it needn't be nearer the real one than the gap without."], "caution": "Some of these results are doubtful; see the notes after them.", "structure": {"cell": {"a": 14.227, "b": 4.229, "c": 8.191, "beta": 106.66}, "sites": [["Bi", "8f", 0.1678, -0.0115, 0.0833], ["S", "4e", 0, 0.4499, 0.25], ["O", "8f", 0.0084, 0.246, 0.4006], ["O", "8f", 0.09, 0.3561, 0.7826], ["O", "8f", 0.248, 0.4735, 0.622]], "relaxed_in": "r²SCAN", "starting_structure": "a calculated one from the Open Quantum Materials Database"}, "values": {"host_band_gap_eV": 4.04, "stable_charges": [0, -1], "further_charges_may_be_stable": true, "transition_levels": [{"charges": "0/-1", "above_valence_band_eV": 0.94, "below_conduction_band_eV": 3.1}], "formation_energy_with_fermi_level_at_valence_band_top_eV": {"0": 3.62, "-1": 4.55}, "formation_energy_with_fermi_level_in_mid_gap_eV": 2.54, "growth_for_these_energies": {"favours_the_defect": "most", "chemical_potentials_from_elements_at_0_K_eV": {"N": -1.03, "O": -2.02}, "in_equilibrium_with": ["N₂ gas at 1000 K and 1 bar", "solid Bi₂O₂S from the Materials Project"]}, "unpaired_electrons": {"0": 1, "-1": 0}, "capture_of_a_carrier": {"charge_before": 0, "captures": "electron", "zero_phonon_line_eV": 3.1, "relaxation_energy_eV": 1.2, "mean_phonon_energy_meV": 67, "huang_rhys_factor": 18.0, "classical_barrier_to_nonradiative_capture_eV": 0.75, "emission_peak_if_radiative_eV": 1.9, "emission_width_at_300_K_eV": 0.72}}, "ground_state": {"method": "r²SCAN", "program": "our DFT code", "energy_above_hull_meV_per_atom": 0, "magnetic_order": "none"}, "notes_on_the_results": {"notes": ["Charges from +1 to −1 were calculated, in a supercell of 90 atoms whose images lie 9.5 Å apart. There, at one mean-value k-point, away from Γ, VASP relaxed ten defect structures with PBEsol, and then, with r²SCAN, the best at each charge that the defect held. A relaxation stops, often at its first step in the second functional, once it is predicted to gain under 4 meV more in the first or 8 meV in the second, and that gain is counted. One that runs out of steps may have up to 50 meV left. The size correction (after Kumagai and Oba) uses a static permittivity of 23 to 59 by axis. Of three sites it is on the one that is lowest at a charge of −1, by 0.12 and 0.16 eV in PBEsol. Its other charges were started only there, and on another site its levels may differ.", "Aligned by the mean electrostatic potential, HSE06's valence-band top lies 0.52 eV below r²SCAN's, and its conduction-band bottom 0.19 eV above r²SCAN's, whose gap is 3.32 eV with the supercell's settings. These values leave out spin–orbit coupling, which narrows the ground state's gap by 0.65 eV. Unless it is said below, a deep level stays put while those edges move, so its depth changes by that edge's shift.", "It isn't clear whether one of its orbitals shifts with a band edge from r²SCAN to HSE06, which leaves its donor level (between 3.46 and 4.04 eV below the conduction-band bottom) unsettled.", "At a charge of −1, it has 1 S at 1.54 Å, where O had 1 S at 1.48 Å. At a charge of 0, with one unpaired electron and 65% of the atoms' spin on one N, it has 1 S at 1.57 Å, where O had 1 S at 1.48 Å.", "At a charge of 0 the defect can capture an electron from the conduction-band bottom, which frees 3.10 eV. The atoms then move, by 4.4 amu^½ Å in mass-weighted distance, and give 1.20 eV to phonons, so the emission peaks at 1.90 eV. Of that relaxation, 0.35 eV is the correction for the cell's size, mostly for the ions' polarisation beyond it. The motion and its forces are only those within the cell. By the forces that set off that motion, the phonons' mean energy is 67 meV, and so the Huang–Rhys factor is 18. That makes the band 0.67 eV wide at half its height in the cold, and 0.72 eV at 300 K. The two states' parabolas cross 0.75 eV up, which is the classical barrier to capture without light. Any error in HSE06's gap passes into these energies. Stiff modes rule the phonons' mean energy, so the Huang–Rhys factor is a lower bound. In our tests in GaN, this method's emission peaks were 0.15 to 0.9 eV too low.", "These further numbers aren't settled. A state at a charge of +1 isn't counted, since a carrier is too loosely held for this method to be trusted on its energy. If it is counted, then by r²SCAN's own states, at +1, 0 and −1, (+1/0) lies 0.05 eV above the valence-band top. A carrier in a wide orbital is counted from its band edge there, and moves with it from r²SCAN to HSE06. The energy of so spread a hole depends on the cell. At its one k-point, the perfect crystal's highest filled level lies 0.12 eV below the valence-band top.", "The remaining notes are on the crystal's structure and ground state.", "Without spin–orbit coupling, a wide gap in r²SCAN of an oxide of Bi is typically within about 10% of the measured edge of absorption."]}, "run_times": {"this_property": ["Our DFT code, r²SCAN single point (18 atoms, 36 k-points): 14 s on 4 vCPUs (Intel Xeon Platinum 8259CL).", "Our DFT code, HSE06 single point with band energies (18 atoms, 25 k-points, bands at 5 k-points): 57 s on 16 vCPUs (AMD EPYC).", "Our DFT code, r²SCAN single point with band energies (18 atoms, 80 k-points, bands at 4 k-points): 14 s on 4 vCPUs (AMD EPYC).", "Our DFT code, r²SCAN DFPT Γ-point phonons, permittivity and Born charges with their ground state (18 atoms, 36 k-points, further k-points of its own for the field's response): 30 s on 16 vCPUs (AMD EPYC).", "Our DFT code, r²SCAN DFPT Γ-point phonons with their ground state (18 atoms, 144 k-points): 60 s on 16 vCPUs (AMD EPYC).", "pydefect, finite-size charge corrections, 11 runs: 2 to 4 s each on 4 vCPUs, summing to 27 s.", "Its runs, timed or not, include those on the perfect crystal, and any on an element, but not those behind its hull of competing phases."]}}